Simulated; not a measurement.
{"formula": "Cd(NH3)2Cl2", "space_group": "C2/m", "property": "orbital make-up of the electronic states", "method": {"name": "r²SCAN+rVV10, with Löwdin's projections of the states", "program": "our DFT code", "known_error": "In our tests on 61 crystals, our DFT code and VASP agreed within 0.05 eV on a centre and 1 point on a share nine times in ten, but another choice of orbitals often changes a share by 10 to 60% of itself, and typically moves a centre by 0.1 eV, or by 0.3 for an early metal's d and 0.7 for a metal's p."}, "notes": ["Our DFT code projects the states on free atoms' orbitals, made orthogonal by Löwdin's method, and our own script averages over energy, so counts and shares are approximate.", "A shell's centre is the mean energy of the middle 80% of its filled states, over all its element's atoms, and its marks are the means around their 10% and 90% points. Its count includes its share of the bonds, so a formally empty shell has one too.", "What a shell has below the lowest energy that is counted, as in the 2s bands of N, O and F, is left out, so its count can be short.", "In our tests against measurement (in arXiv:1505.05245 and arXiv:2007.11150), r²SCAN put the d states of Zn and Cd 1.6 to 3.2 eV too high.", "Energies are from the valence-band top, and states are counted down to −12 eV, or −17 for Cd 4d. A shell may have gaps between its marks, so its centre is a mean and needn't be a level. Weight in a distant band can pull a mark far out, and the centre too.", "The shares of the highest filled and the lowest empty state are means over any states that are degenerate with them. Those within 0.3 eV can differ, since a flatter band nearby can outweigh that state.", "The remaining notes are on the crystal's structure and ground state.", "The gap in r²SCAN+rVV10 is typically 20 to 30% too narrow, by our tests."], "caution": "Some of these results are doubtful; see the notes after them.", "structure": {"cell": {"a": 8.189, "b": 8.062, "c": 3.946, "beta": 90.28}, "sites": [["Cd", "2a", 0, 0, 0], ["N", "4i", 0.2752, 0, 0.0131], ["H", "4i", 0.327, 0, 0.7796], ["H", "8j", 0.1801, 0.3987, 0.8623], ["Cl", "4h", 0, 0.2314, 0.5]], "relaxed_in": "r²SCAN+rVV10", "starting_structure": "a calculated one from the Materials Project"}, "values": {"filled_shells": {"Cd 4d": {"electrons_per_atom": 10.0, "centre_eV": -6.33, "lower_mark_eV": -6.8, "upper_mark_eV": -5.1}, "N 2p": {"electrons_per_atom": 4.4, "centre_eV": -4.94, "lower_mark_eV": -6.8, "upper_mark_eV": -1.2}, "H 1s": {"electrons_per_atom": 0.4, "centre_eV": -6.16, "lower_mark_eV": -6.8, "upper_mark_eV": -5.0}, "Cl 3p": {"electrons_per_atom": 5.7, "centre_eV": -1.26, "lower_mark_eV": -2.9, "upper_mark_eV": -0.5}}, "shares_within_0.3_eV_of_the_valence_band_top_percent": {"Cl 3p": 49, "N 2p": 37, "Cd 4d": 10, "the rest": 4}, "shares_within_0.3_eV_of_the_conduction_band_bottom_percent": {"H 1s": 21, "Cl 3p": 4, "N 2p": 3, "the rest": 72}, "shares_of_the_highest_filled_state_percent": {"Cl 3p": 44, "N 2p": 42, "Cd 4d": 10, "the rest": 4}, "shares_of_the_lowest_empty_state_percent": {"H 1s": 22, "Cl 3p": 2, "N 2p": 2, "the rest": 73}}, "ground_state": {"method": "r²SCAN+rVV10", "program": "our DFT code", "energy_above_hull_meV_per_atom": 0, "magnetic_order": "none"}, "notes_on_the_results": {"notes": ["The rest of the states lies in shells that aren't named, such as most elements' outer s, or in no orbital, as between the atoms. At the conduction-band bottom it is so large that the named shells are a poor description. Most metals' empty p shells aren't projected on, so their neighbours' counts and shares take in part of that weight.", "The remaining notes are on the crystal's structure and ground state.", "The crystal's relaxation began in space group C2 with 11 atoms in the primitive cell, and ended within 0.03 Å of the higher symmetry of space group C2/m."]}, "run_times": {"this_property": ["Our DFT code, r²SCAN+rVV10 single point with density of states (11 atoms, 175 k-points, 1,400-point k-mesh for the density of states): 31 s on 16 vCPUs (Intel Xeon)."]}}